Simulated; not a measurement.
{"formula": "HgS", "space_group": "F-43m", "property": "orbital make-up of the electronic states", "method": {"name": "r²SCAN+rVV10, with Löwdin's projections of the states", "program": "our DFT code", "known_error": "In our tests on 61 crystals, our DFT code and VASP agreed within 0.05 eV on a centre and 1 point on a share nine times in ten, but another choice of orbitals often changes a share by 10 to 60% of itself, and typically moves a centre by 0.1 eV, or by 0.3 for an early metal's d and 0.7 for a metal's p."}, "notes": ["Our DFT code projects the states on free atoms' orbitals, made orthogonal by Löwdin's method, and our own script averages over energy, so counts and shares are approximate.", "A shell's centre is the mean energy of the middle 80% of its filled states, over all its element's atoms, and its marks are the means around their 10% and 90% points. Its count includes its share of the bonds, so a formally empty shell has one too.", "Energies are from the Fermi level, and states are counted down to −17 eV. A shell may have gaps between its marks, so its centre is a mean and needn't be a level. Weight in a distant band can pull a mark far out, and the centre too.", "Densities of states are of both spins, and are converged to about 5%, except beside narrow peaks and in dips. Those at the Fermi level are averaged over about 0.1 eV, so beside a steep edge they take in its tail.", "The rest of the states lies in shells that aren't named, such as most elements' outer s, or in no orbital, as between the atoms. Most metals' empty p shells aren't projected on, so their neighbours' counts and shares take in part of that weight.", "These states are calculated without spin–orbit coupling, which would split Hg 5d.", "The remaining notes are on the crystal's structure and ground state.", "A real form can lie above another if it is made at high pressure or temperature. DFT can also misrank two forms, as r²SCAN puts rutile above anatase, and hcp Co above bcc."], "caution": "Some of these results are doubtful; see the notes after them.", "structure": {"cell": {"a": 5.895}, "sites": [["Hg", "4a", 0, 0, 0], ["S", "4c", 0.25, 0.25, 0.25]], "relaxed_in": "r²SCAN+rVV10", "starting_structure": "a measured one from the Crystallography Open Database"}, "values": {"filled_shells": {"Hg 5d": {"electrons_per_atom": 10.0, "centre_eV": -6.51, "lower_mark_eV": -7.1, "upper_mark_eV": -4.7}, "S 3p": {"electrons_per_atom": 5.0, "centre_eV": -2.8, "lower_mark_eV": -6.8, "upper_mark_eV": -0.9}}, "states_at_the_fermi_level_per_eV_per_atom": 0.004, "mean_states_per_eV_per_atom_in_ranges_from_the_fermi_level": {"−1.5 to 0 eV": 0.58, "−0.3 to 0 eV": 0.15, "0 to 0.3 eV": 0.002, "0 to 1.5 eV": 0.021}, "shares_at_the_fermi_level_percent": {"S 3p": 83, "Hg 5d": 15, "the rest": 1}, "states_at_the_fermi_level_per_eV_per_atom_of_its_element": {"Hg 5d": 0.001, "S 3p": 0.006}}, "ground_state": {"method": "r²SCAN+rVV10", "program": "our DFT code", "energy_above_hull_meV_per_atom": 42, "magnetic_order": "none"}, "notes_on_the_results": {"notes": ["Averaged over about 0.1 eV, the curve that gives the ranges' means has 0.036 at its own Fermi level, so the figures at the Fermi level depend much on how the states are smeared and sampled.", "Within 1.5 eV of the Fermi level the density of states, per eV and atom and averaged over about 0.1 eV, is highest (0.96) at the lower end of that range. Unaveraged, it is under 0.002, as in a gap or a very light band, from about +0.01 to +0.31 eV.", "The remaining notes are on the crystal's structure and ground state.", "The crystal lies 42 meV per atom above another structure of this formula, a measured one (COD 9012082) in space group P3_221.", "The ground state's bands, in r²SCAN+rVV10, touch or overlap only slightly, and that functional can close a real gap."]}, "run_times": {"this_property": ["Our DFT code, r²SCAN+rVV10 single point with density of states (2 atoms, 10×10×10 k-mesh, 19×19×19 k-mesh for the density of states): 12 s on 4 vCPUs (Intel Xeon)."]}}